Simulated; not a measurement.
{"material": "amorphous Al₂O₃ on monolayer MoS₂", "family": "amorphous insulators on monolayer channels", "design": {"channel": "MoS2", "host": "Al", "guest": "Al", "share": 0.4, "nitrogen": 0}, "what": "band alignment of amorphous Al₂O₃ and monolayer MoS₂, as the mean of 9 stacks", "method": "A stack is periodic, with one perfect trigonal prismatic sheet of 12 formula units between the two faces of a film of the insulator. The film was melted and quenched alone by the learned potential PET-MAD, with every mass set to 25 u, and four hydrogens on each face, which extra anions balance (two H₂O in an oxide). Restraints kept it within 21 Å, the anions apart, and each hydrogen on an anion near its face. That potential, with D3's dispersion, laid the sheet on the film and set the stack's height. Then r²SCAN+rVV10 relaxed its atoms for up to about eight steps at Γ, and r²SCAN at one other k-point lined up the sheet and the film's middle by the potentials at their atoms. The insulator's edges are medians over 6 cells of the glass alone, which PET-MAD quenched and r²SCAN relaxed. They are from PBE0 with 1/ε∞ of exact exchange, in one snapshot of PET-MAD's zero-point and 300 K vibrations. The sheet is cut from the 2H crystal, as r²SCAN+rVV10 relaxes that. Its edges are the free sheet's in HSE06, each moved as spin–orbit coupling moves r²SCAN's. The code is our DFT code, but for the crystal, the spin–orbit shifts and the glass's ε∞, which are VASP's. VASP is version 6.6.1, in our patched build r9 for the channel, and our patched build r10 for the permittivity. Stacks and cells of the glass are tested by their structures, with limits of our own, and those that fail are left out of the means. A stack fails if its film flew apart in the melt, if its film is polarised, if it holds a molecule of N₂, or if it partly crystallised. A cell of the glass fails for either of the last two reasons, and also counts as partly crystallised if neighbouring cations' bond-order vectors q₆ overlap by over 0.5 on average. One with a bond between two anions is also run in r²SCAN on 2×2×2 k-points, and fails unless it has a gap of at least 0.5 eV there. Any that fail several tests are counted under only one. The method's own check against measurements was made without these tests. A film counts as polarised if its ions' formal charges, such as −2 for O, add up to a dipole of over 15 e Å, or if its potential varies by over 1 eV with depth. That potential is r²SCAN's at the atoms, less the bulk glass's, averaged over each of six layers 3 Å deep, and without the part that the two surfaces share in the median of this design's films. PET-MAD gives forces in two ways, as the gradient of its energy and by a quicker direct prediction, which needn't agree with it. The glass alone was quenched with the gradient. The stacks, and the glasses in the method's own check against measurements, were quenched with the direct forces. The optical permittivity is from r²SCAN in VASP.", "check_against_measurements": {"summary": "This method failed its check, against 20 barriers for holes by photoemission on MoS₂ and WS₂ of one or more layers. A change of insulator was 1.31 eV off (root mean square), where 0.5 was allowed and predicting no change gives 1.28. The values were 1.0 eV off, and the worst, one each of TiO₂ and ZnO, 2.5 eV. Three changes of channel on silica were 0.95 eV off, against 0.57. Six conduction edges by internal photoemission were from 0.4 eV too low to 1.4 eV too high. These figures are from before hydrogen was tethered to the anions in the melt. The channel's gap, which the barrier for electrons subtracts, is unchecked, as are the density, the permittivity and the bonds.", "properties": {}}, "caveats": ["A stack has a gap if r²SCAN gives it over 0.3 eV at its one k-point. The others are averaged in, and the mean is unsound if they are the majority.", "By our own rule, a cell is partly crystallised if its cations' strongest Bragg peak is over half a perfect crystal's. Glassy ones have 0.15 to 0.4 of it, and some lie between.", "The hybrid's gaps of these glasses can miss those of real films by about 2 eV either way. Silica's is 9.9 eV against a measured 8.9 (Afanas'ev and Stesmans, 2000).", "The quick quench leaves defects in some films, such as molecules of water, or silicon with under four anions."], "caution": "Some of these results are doubtful; see the notes after them.", "against_photoemission": "In this design's mean, the insulator's conduction edge over the channel's valence edge is 0.13 eV above one group's measured value, and the barrier for holes is 0.52 eV below one group's measured value. In this design's estimate for four sheets, against channels of more than one layer, the barrier for holes is 0.17 eV above the median of 2 series of measurements (whose values span 0.0 eV).", "percent_of_stacks_with_a_gap": 100.0, "channel_gap_ev": 2.088, "values": {"electron_barrier_ev": 2.139, "hole_barrier_ev": 2.79, "insulator_gap_ev": 7.017, "density_g_cm3": 3.015, "optical_permittivity": 2.713}, "standard_errors_of_sampling": {"electron_barrier_ev": 0.131, "hole_barrier_ev": 0.152, "insulator_gap_ev": 0.082, "density_g_cm3": 0.067, "optical_permittivity": 0.039}, "standard_deviation_between_stacks_ev": 0.392, "with_the_glass_edges_from": {"r2scan": {"electron_barrier_ev": 1.345, "hole_barrier_ev": 0.89}, "hse06": {"electron_barrier_ev": 1.556, "hole_barrier_ev": 1.746}, "dielectric_dependent_pbe0_at_rest": {"electron_barrier_ev": 2.286, "hole_barrier_ev": 2.98}}, "tests_of_the_structures": {"stacks": {"calculated": 16, "passed": 9, "polarised": 7}, "cells_of_the_glass": {"calculated": 6, "passed": 6}}, "estimate_for_four_sheets": {"how": "No such stack was calculated. Four free sheets' edges are placed by the potentials at their outermost sheet's atoms, in the monolayer's line-up. They are from a 6×6 k-mesh, which can widen the gap by about 0.1 eV.", "electron_barrier_ev": 2.147, "hole_barrier_ev": 3.33, "channel_gap_ev": 1.541}, "definitions": "The barrier for holes is the channel's valence edge less the insulator's, and that for electrons is the insulator's conduction edge less the channel's. By our own rule, the glass's valence edge passes over one filled level for every 20 anions, which in oxides usually puts it 0.2 to 0.7 eV under the highest, and with nitrogen can put it further. Its conduction edge passes over up to as many empty levels that are spread over fewer than ten atoms.", "notes_on_the_results": {"caveats": ["The barriers rest on the dipoles of the film's faces, which the potential and the assumed amount of hydrogen set, and the standard errors leave that out. The potential feels no long-range field, and nothing keeps a film unpolarised. So a stack's barriers are for the film's middle, between faces whose own can differ by up to 1 eV in the stacks that count. An insulator that is grown on a sheet may meet it quite differently, and its screening of the sheet's gap isn't included."]}, "run_times": ["r²SCAN and HSE06 on the channel in our DFT code, 2 runs (3 to 12 atoms): 8 to 30 s each on 16 vCPUs (AMD EPYC, Intel Xeon).", "melt and quench of the film with PET-MAD, 16 runs (147 atoms): 1,291 to 2,036 s each on 4 vCPUs (AMD EPYC, Intel Xeon).", "relaxation of the sheet on the film with PET-MAD and D3, 16 runs (183 atoms): 588 to 956 s each on 4 vCPUs (AMD EPYC).", "r²SCAN+rVV10 relaxation of the stack in our DFT code, 16 runs (183 atoms): 47 to 216 s each on 16 vCPUs (AMD EPYC, Intel Xeon).", "melt, quench and vibrations of the glass with PET-MAD, on its energy's gradient, 6 runs (125 atoms): 4,815 to 4,886 s each on 4 vCPUs (AMD EPYC).", "r²SCAN relaxation of the glass in our DFT code, 6 runs (125 atoms): 53 to 286 s each on 16 vCPUs (AMD EPYC).", "levels of the glass in our DFT code, once with HSE06 and twice with dielectric-dependent PBE0, 6 runs (125 atoms): 140 to 307 s each on 16 vCPUs (AMD EPYC, Intel Xeon)."]}